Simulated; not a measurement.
{"formula": "Pu2Pt", "space_group": "Pnma", "property": "electric field gradients and quadrupole couplings", "method": {"name": "r²SCAN", "program": "dft", "known_error": "These runs use the DFT code's usual PAW data, as the ground state did."}, "notes": ["The gradients are for atoms at rest. Vzz is the tensor's principal value of largest size. A site's number counts its element's sites in the structure's order.", "Spin–orbit coupling is left out, which can move the gradients at and beside Pu and Pt. In our tests it moved some heavy elements' by next to nothing, and Bi's in Bi₂Se₃ by over half.", "We haven't compared a gradient at Pt with measurement, so the known error doesn't cover it.", "The gradients are those of the magnetic state, whose order, uneven filling of the orbitals or slight distortion can give a site a gradient or an asymmetry that the structure's symmetry forbids. Where it makes a site's atoms differ, the largest is given.", "The remaining notes are on the crystal's structure and ground state.", "One compound that might be among its lowest competing phases, Pu₃₁Pt₂₀ (space group I4/mcm, with 102 atoms in its primitive cell), went uncalculated, so the energy above the hull may be too low.", "A partly filled 5f shell has several states in r²SCAN, and a calculation can end in one that is up to 0.1 eV per atom above the lowest, with another gap and another ranking of the magnetic orders. In our tests, r²SCAN's volumes for metals with moments on plutonium ran from 6% too small to 10% too large.", "The ground state's moments on plutonium are the spins alone, without the orbital moments that spin–orbit coupling brings. The real moments on plutonium, and their order, may be quite different, and in many such metals they vanish.", "DFT can miss strong correlation in the 5f bands of plutonium, so the real states at the Fermi level may be quite different.", "r²SCAN can give a metal moments that are too large, or that the real one lacks, and can choose the wrong order."], "caution": "Some of these results are doubtful; see the notes after them.", "structure": {"cell": {"a": 7.764, "b": 4.337, "c": 9.082}, "sites": [["Pu", "4c", 0.034, 0.25, 0.1715], ["Pu", "4c", 0.1417, 0.25, 0.5599], ["Pt", "4c", 0.2296, 0.25, 0.8753]], "relaxed_in": "r²SCAN", "starting_structure": "a calculated one from the Open Quantum Materials Database"}, "values": {"sites": {"Pu1": {"Vzz_1e21_V_per_m2": null}, "Pu2": {"Vzz_1e21_V_per_m2": null}, "Pt": {"Vzz_1e21_V_per_m2": -11.7, "asymmetry": 0.33, "Vzz_axis": "at 86° to its shortest bond (to Pu)"}}}, "ground_state": {"method": "r²SCAN", "program": "dft", "energy_above_hull_meV_per_atom": 17, "magnetic_order": "ferromagnetic"}, "notes_on_the_results": {"notes": ["In 10²¹ V/m², Vzz comes out as +10.9 (asymmetry 0.61) at Pu1 and −14.0 (asymmetry 0.97) at Pu2. That isn't given as a value, since the f shell may be partly filled, and this calculation can't be relied on for which of its orbitals are filled.", "By Löwdin's projections in the DFT code, Pt's d orbitals hold 8.86 electrons, and dxy + dx²−y² − (dxz + dyz)/2 − dz² is −0.03, with z along the axis of Vzz. These counts move charge from anions to cations, so they compare only between sites with like neighbours, and to about 0.03 electron. A positive imbalance makes Vzz more positive, but uneven p orbitals, which aren't counted, often outweigh it.", "The gradient at Pt is what is left of large parts that cancel.", "Where the asymmetry is near 1, Vzz's sign and axis say little."]}, "run_times": {"this_property": ["r²SCAN single point with electric field gradients (12 atoms, 600 k-points, spin-polarised): 3.5 min on 16 vCPUs (Intel Xeon).", "r²SCAN single point with electric field gradients on a coarser k-mesh as a check (12 atoms, 320 k-points, spin-polarised): 2.3 min on 16 vCPUs (Intel Xeon).", "r²SCAN single point (12 atoms, 320 k-points, spin-polarised): 2.8 min on 16 vCPUs (AMD EPYC).", "Together these used 2.3 vCPU-hours."]}}